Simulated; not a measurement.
{"formula": "La4Ir2Au5", "space_group": "P2/m", "property": "Bader charges", "method": {"name": "r²SCAN, with Bader's analysis of the density", "program": "our DFT code", "known_error": "In our tests on over 100 crystals, our DFT code's and VASP's mean charges of an element differed by 0.01 e in the median, and by about 0.3 e at most, in perchlorates, where our DFT code's match a calculation with all the electrons."}, "notes": ["Sites are numbered by element in the order of the structure's list, and are given only where an element's atoms differ by 0.05 e or more.", "A Bader charge is not an oxidation state: in a salt it's usually smaller, and in an alloy it also counts how the atoms share the space.", "Our own script averages the atoms' charges, and gives any maximum of the density on a bond between two like atoms of a non-metal or metalloid to those atoms.", "Electrons between the atoms, as in an electride, count as an atom's unless the density has a maximum there.", "The values leave out spin–orbit coupling."], "values": {"mean_charges_e": {"La": 1.6, "Ir": -1.15, "Au": -0.82}, "charges_of_unlike_sites_e": {"Au1": -0.68, "Au2": -0.91, "Au3": -0.8}, "mean_basin_volumes_Å3": {"La": 21.2, "Ir": 23.7, "Au": 27.4}}, "structure": {"cell": {"a": 7.397, "b": 4.008, "c": 9.101, "beta": 92.7}, "sites": [["La", "2m", 0.2596, 0, 0.6087], ["La", "2m", 0.2889, 0, 0.154], ["Ir", "2n", 0.4591, 0.5, 0.3583], ["Au", "1b", 0, 0.5, 0], ["Au", "2n", 0.0746, 0.5, 0.3553], ["Au", "2n", 0.343, 0.5, 0.8869]], "relaxed_in": "r²SCAN", "starting_structure": "a calculated one from the Alexandria database"}, "ground_state": {"method": "r²SCAN", "program": "our DFT code", "energy_above_hull_meV_per_atom": 57, "magnetic_order": "none"}, "run_times": {"this_property": ["Our DFT code, r²SCAN single point with Bader charges (11 atoms, 320 k-points): 21 s on 16 vCPUs (AMD EPYC)."]}}